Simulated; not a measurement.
{"formula": "Mg3V2O8", "space_group": "Cmce", "property": "orbital make-up of the electronic states", "method": {"name": "r²SCAN, with Löwdin's projections of the states", "program": "our DFT code", "known_error": "In our tests on 61 crystals, our DFT code and VASP agreed within 0.05 eV on a centre and 1 point on a share nine times in ten, but another choice of orbitals often changes a share by 10 to 60% of itself, and typically moves a centre by 0.1 eV, or by 0.3 for an early metal's d and 0.7 for a metal's p."}, "notes": ["Our DFT code projects the states on free atoms' orbitals, made orthogonal by Löwdin's method, and our own script averages over energy, so counts and shares are approximate.", "A shell's centre is the mean energy of the middle 80% of its filled states, over all its element's atoms, and its marks are the means around their 10% and 90% points. Its count includes its share of the bonds, so a formally empty shell has one too.", "What a shell has below the lowest energy that is counted, as in the 2s bands of N, O and F, is left out, so its count can be short.", "Energies are from the valence-band top, and states are counted down to −12 eV. A shell may have gaps between its marks, so its centre is a mean and needn't be a level. Weight in a distant band can pull a mark far out, and the centre too.", "The shares of the highest filled and the lowest empty state are means over any states that are degenerate with them. Those within 0.3 eV can differ, since a flatter band nearby can outweigh that state.", "The rest of the states lies in shells that aren't named, such as most elements' outer s, or in no orbital, as between the atoms. Most metals' empty p shells aren't projected on, so their neighbours' counts and shares take in part of that weight.", "The remaining notes are on the crystal's structure and ground state.", "In our tests on thirteen oxides of pentavalent V, the gap in r²SCAN was from 13% narrower than the measured one to 30% wider, and more often wider."], "caution": "The crystal's structure or ground state is in some doubt; see the notes after the results.", "values": {"filled_shells": {"V 3d": {"electrons_per_atom": 2.9, "centre_eV": -3.1, "lower_mark_eV": -4.2, "upper_mark_eV": -1.7}, "O 2p": {"electrons_per_atom": 5.0, "centre_eV": -2.07, "lower_mark_eV": -3.9, "upper_mark_eV": -0.4}}, "shares_within_0.3_eV_of_the_valence_band_top_percent": {"O 2p": 96, "V 3d": 3, "the rest": 1}, "shares_within_0.3_eV_of_the_conduction_band_bottom_percent": {"V 3d": 71, "O 2p": 24, "the rest": 5}, "shares_of_the_highest_filled_state_percent": {"O 2p": 98, "V 3d": 1, "the rest": 1}, "shares_of_the_lowest_empty_state_percent": {"V 3d": 73, "O 2p": 21, "the rest": 6}}, "structure": {"cell": {"a": 6.031, "b": 11.438, "c": 8.29}, "sites": [["Mg", "4a", 0, 0, 0], ["Mg", "8e", 0.25, 0.1357, 0.25], ["V", "8f", 0, 0.1203, 0.6198], ["O", "8f", 0, 0.0025, 0.2459], ["O", "8f", 0, 0.2481, 0.7264], ["O", "16g", 0.2286, 0.1176, 0.5011]], "relaxed_in": "r²SCAN", "starting_structure": "a calculated one from the Materials Project"}, "ground_state": {"method": "r²SCAN", "program": "our DFT code", "energy_above_hull_meV_per_atom": 0, "magnetic_order": "none"}, "notes_on_the_results": {"notes": ["The remaining notes are on the crystal's structure and ground state.", "Learned potentials relaxed some other structures of this formula and put them higher, and DFT didn't calculate them, so one may still be lower."]}, "run_times": {"this_property": ["Our DFT code, r²SCAN single point with density of states (26 atoms, 75 k-points, 847-point k-mesh for the density of states): 33 s on 16 vCPUs (AMD EPYC)."]}}